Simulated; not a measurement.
{"formula": "MgGa2O4", "space_group": "R3m", "property": "second-order optical susceptibility", "method": {"name": "r²SCAN perturbation theory to third order, for the electrons at low frequency with the ions held", "program": "The DFT code, with our own scripts for the figures over directions", "known_error": "In our tests on 17 crystals with gaps over 1.5 eV in r²SCAN, a main entry was typically 15% from the one measured with infrared light and at worst 3 times it, in NaNO₂, and small entries were far rougher."}, "notes": ["The response has local fields but no excitons, and keeps r²SCAN's own gap, which is about 3.3 eV on its k-mesh, though a mesh can miss the band edges.", "d is half of χ⁽²⁾, in Voigt's notation with x along a and z along c. Symmetry, and Kleinman's at low frequency, gives the entries that aren't listed, and all change sign in the inverted crystal.", "A powder's d is Kurtz and Perry's root mean square over orientations, which ignores phase matching. The largest d is a size, without its sign.", "Miller's ratio is the powder's d over the cube of the mean linear susceptibility.", "The remaining notes are on the crystal's structure and ground state.", "The gap in r²SCAN is typically 20 to 30% too narrow, by our tests."], "caution": "The crystal's structure or ground state is in some doubt; see the notes after the results.", "values": {"powder_d_pm_per_V": 1.11, "largest_d_with_pump_and_harmonic_polarised_alike_pm_per_V": 1.58, "light_polarised_for_that_d": "along c", "d_pm_per_V": {"d33": 1.58, "d22": 1.24, "d31": -0.5}, "refractive_indices_for_light_polarised": {"across c": 1.898, "along c": 1.861}, "miller_ratio_pm_per_V": 0.066}, "measured": ["Measured on MgGa2O4 (spinel, Fd-3m): refractive index 1.869 (single crystal, at 800 nm, ellipsometry).", "Measured on MgGa2O4 (spinel, Fd-3m): refractive index 1.88 (single crystal, at 600 nm, ellipsometry).", "Measured on MgGa2O4 (spinel, Fd-3m): refractive index 2 (single crystal, at 300 nm, ellipsometry)."], "structure": {"cell": {"a": 5.879, "c": 14.365}, "sites": [["Mg", "3a", 0, 0, 0], ["Mg", "3a", 0, 0, 0.377], ["Ga", "3a", 0, 0, 0.6184], ["Ga", "9b", 0.1707, 0.8293, 0.8304], ["O", "3a", 0, 0, 0.2402], ["O", "3a", 0, 0, 0.7531], ["O", "9b", 0.1544, 0.8456, 0.0893], ["O", "9b", 0.1753, 0.8247, 0.5762]], "relaxed_in": "r²SCAN", "starting_structure": "a calculated one from the Materials Project"}, "ground_state": {"method": "r²SCAN", "program": "dft", "energy_above_hull_meV_per_atom": 33, "magnetic_order": "none"}, "notes_on_the_results": {"notes": ["The remaining notes are on the crystal's structure and ground state.", "The crystal lies 33 meV per atom above another structure of this formula, one from OQMD in space group P4_122."]}, "run_times": {"this_property": ["r²SCAN DFPT Raman tensors and χ⁽²⁾ with their ground state (14 atoms, 3×3×3 k-mesh, 5×5×5 k-mesh for the density and further k-points of its own for the field's response): 1.7 min on 16 vCPUs (Intel Xeon)."]}}